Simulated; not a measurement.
{"formula": "HfPt6Sn", "space_group": "P4/mmm", "property": "Mössbauer parameters", "of": {"nucleus": "119Sn"}, "method": {"name": "r²SCAN", "program": "dft", "known_error": "In our tests its isomer shifts missed 27 measured ones by 0.12 mm/s on average, and its splittings were typically a quarter off, and too large for tin(II)."}, "notes": ["The parameters are for atoms at rest. Velocities are for the γ ray of 23.87 keV. The splitting has the sign of eQVzz, for the excited level's tabulated quadrupole moment Q of −132 mb (Stone, IAEA, INDC(NDS)-0833, 2021).", "The isomer shift is against CaSnO₃ or SnO₂, from the density at the nucleus by a straight line that is fitted to the measured shifts of 27 sites. How well it ranks similar crystals hasn't been tested.", "Spin–orbit coupling is left out, which can move the gradients at and beside Hf, Pt and Sn. In our tests it moved some heavy elements' by next to nothing, and Bi's in Bi₂Se₃ by over half."], "structure": {"cell": {"a": 4.011, "c": 8.061}, "sites": [["Hf", "1a", 0, 0, 0], ["Pt", "1c", 0.5, 0.5, 0], ["Pt", "1d", 0.5, 0.5, 0.5], ["Pt", "4i", 0, 0.5, 0.2445], ["Sn", "1b", 0, 0, 0.5]], "relaxed_in": "r²SCAN", "starting_structure": "a calculated one from the Alexandria database"}, "values": {"sites": {"Sn": {"isomer_shift_mm_per_s": 1.45, "quadrupole_splitting_mm_per_s": -0.18, "Vzz_1e21_V_per_m2": 2.17, "asymmetry": 0, "Vzz_axis": "along c"}}}, "ground_state": {"method": "r²SCAN", "program": "dft", "energy_above_hull_meV_per_atom": 0, "magnetic_order": "none"}, "notes_on_the_results": {"notes": ["By Löwdin's projections, Sn's valence shell holds 1.45 s and 2.62 p electrons, of which the p orbital along the axis of Vzz holds 0.87 electrons, and the two across it 0.87 each on average. These counts move charge from anions to cations, so they compare only between sites with like neighbours, and to about 0.03 electron. In our tests an imbalance of under 0.2 electron followed the gradient poorly. In a few test crystals an s electron was worth about +3.6 mm/s of shift, and a p electron −0.4."]}, "run_times": {"this_property": ["r²SCAN single point with electric field gradients (8 atoms, 2,800 k-points): 19 s on 16 vCPUs (AMD EPYC).", "r²SCAN single point with electric field gradients (8 atoms, 1,440 k-points): 31 s on 4 vCPUs (AMD EPYC).", "r²SCAN single point (8 atoms, 648 k-points): 24 s on 4 vCPUs (AMD EPYC).", "Together these used 8.7 vCPU-minutes."]}}